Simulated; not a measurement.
{"formula": "Sc4AgAu2Ga", "space_group": "R-3m", "property": "plasma frequency and Fermi velocity", "method": {"name": "r²SCAN", "program": "The DFT code and BoltzTraP2 26.3.1", "known_error": "In our tests on 28 metals, its plasma frequencies missed the measured ones by 13% in the median and were mostly too high, most of all in the magnets Fe and FeSn, at 1.7 and 2.6 times the measured."}, "notes": ["BoltzTraP2 interpolated the bands from 1030 irreducible k-points. The sums over the Fermi surface are at 300 K, without spin–orbit coupling. The plasma frequency is Drude's, unscreened. All electrons are taken to have one mean free path λ, which isn't calculated. Correlations that make electrons heavier are left out."], "values": {"plasma_frequency_eV": 4.62, "rms_fermi_velocity_1e5_m_per_s": 5.07, "resistivity_times_mean_free_path_1e-16_ohm_m2": 12.2, "lowest_plasma_frequency_eV": 4.43, "highest_plasma_frequency_eV": 4.7, "resistivity_times_mean_free_path_along_best_axis_1e-16_ohm_m2": 11.7, "resistivity_times_mean_free_path_along_worst_axis_1e-16_ohm_m2": 13.4}, "structure": {"cell": {"a": 4.783, "c": 23.471}, "sites": [["Sc", "6c", 0, 0, 0.1264], ["Sc", "6c", 0, 0, 0.3762], ["Ag", "3a", 0, 0, 0], ["Au", "6c", 0, 0, 0.2517], ["Ga", "3b", 0, 0, 0.5]], "relaxed_in": "r²SCAN", "starting_structure": "a calculated one from the Alexandria database"}, "ground_state": {"method": "r²SCAN", "program": "dft", "energy_above_hull_meV_per_atom": 20, "magnetic_order": "none"}, "notes_on_the_results": {"notes": ["The plasma frequency is 4.70 eV in the ab plane and 4.43 along c, with a root mean square of 4.62. On their own k-mesh, these sums have 0.61 states per eV and atom at the Fermi level.", "The resistivity times λ is 11.7 × 10⁻¹⁶ Ω m² in the ab plane and 13.4 along c, with a harmonic mean of 12.2."]}, "run_times": {"this_property": ["r²SCAN single point with band energies, 2 runs (8 atoms, 256 k-points): 12 s (bands at 58 k-points) and 19 s (bands at 144 k-points) on 4 vCPUs (AMD EPYC).", "r²SCAN single point with band energies, 5 runs (8 atoms, 256 k-points): from 7 s (bands at 320 k-points) to 20 s (bands at 1,030 k-points) on 16 vCPUs (AMD EPYC), summing to 54 s.", "BoltzTraP2, band interpolation and Boltzmann transport, 4 runs (8 atoms, 6 bands): from 5 s (58 irreducible k-points) to 9 s (1,030 irreducible k-points) on 4 vCPUs (AMD EPYC), summing to 25 s.", "Together these used 18 vCPU-minutes."]}}